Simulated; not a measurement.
{"step": "MoOBr4* → MoOBr3* + Br*", "face": "tetragonal MoSi₂(110)", "about": "Part of a network of reactions for the thermal atomic layer deposition of MoSi2 on itself. The slab was cut from the crystal at rev-vdW-DF2's lattice (a = 3.215, c = 7.867 Å), and is 6.8 Å thick, with its lowest 50% of atoms held and Mo and Si outermost. In rev-vdW-DF2 its surface energy is 8% above that of the lowest face that was tried, (112), at chemical potentials midway between those of the film's equilibria with its two neighbouring solids. In rev-vdW-DF2's tests of this slab with Cl, CO and an adatom, a finer k-mesh than the energies' moved an energy of adsorption by up to 0.005 eV (0.2%), a wider cell (where the site was the same) by 0.007 eV (0.3%), and more held layers by 0.04 eV (2.1%), where the percentages are of those energies' mean size. The film is taken to be this form of the crystal, though it may grow in another, or be amorphous.", "method": "Plane-wave PAW DFT in our DFT code. rev-vdW-DF2 made the structures and vibrations, from starts that learned potentials proposed, and r²SCAN+rVV10, optB88-vdW and RPBE are single points on those structures. optB88-vdW is close kin to rev-vdW-DF2, so their agreement shows little, and RPBE has no dispersion, so it binds large fragments too weakly. A star marks what is adsorbed. Each fragment is alone in its cell on a clean face, where a film that grows is crowded and rough. Energies are electronic, with no zero-point energy unless they say so. The slab is Mo28Si56, with its lowest 42 atoms held, in a cell of 1.25 nm² by 25 Å, with a dipole correction. Its k-mesh is 2×2 shifted for structures and 3×3 for energies, which are extrapolated from a Gaussian smearing of 0.2 eV. Each energy had a search for lower electronic states. rev-vdW-DF2's also tested for a magnet, and the other methods have spin only where it found one. Wavenumbers are with the slab held still, so by the reduced mass the stretch of a bond to one of its atoms is too low, by up to about half where that atom is much the lighter. Reactants and products are each at their lowest found, and apart, from runs that aren't among those timed here. Free molecules and solids were relaxed in rev-vdW-DF2 too, in cells and meshes of their own, and each method has one cutoff for them and the slab. Atoms count as bonded within 1.22 times the sum of their covalent radii plus 0.1 Å, and hollows of different stacking aren't told apart.", "search": "The learned potential PET-MAD began 18 scans and 40 guesses with the bonds half made, and refined the lowest, which it also tried at 24 other places. Another learned potential climbed from 32 copies of the lowest tops. DFT tried 3 of the lowest paths, and a lower one may exist. Moves between sites and conformers are taken to be faster than the step. One calculator jumped between all these structures, which is the likely cause of any warning on its trajectory's energy.", "known_errors": ["Against 15 barriers of small molecules on Ru, Rh, Ir and NiAl, derived from measurements (three are those of functionals that match molecular beams, one of them RPBE), the mean absolute error was 0.41 eV (46% of the mean size) in rev-vdW-DF2, 0.50 (55%) in r²SCAN+rVV10, 0.35 (39%) in optB88-vdW and 0.16 (18%) in RPBE. On average rev-vdW-DF2 put the 7 from the gas 0.56 eV (77%) too low, the 5 splittings on the surface 0.29 eV (31%) too low and the 3 recombinations 0.28 eV (22%) too high. In rev-vdW-DF2, 29 differences between them of over 0.2 eV (0.87 on average) were 58% off, and 86% had the right sign. So rev-vdW-DF2 missed our pass mark (0.2 eV and 25%, with differences under 50% off and 85% right in sign). RPBE met it. Trends between faces are barely tested. No measured case had a halogen, a precursor or a large ligand, or was on Mo or a silicide.", "In all 26 whole reactions that were checked against tabulated enthalpies (of metal halides, carbonyls and RuO₄), all four methods put the way from the gaseous precursor to the film too far uphill, by a mean 1.6 to 1.9 eV a molecule (47% to 57% of the mean size). Their spread doesn't show this error, and how it's shared among the steps is unknown.", "A random 162 steps were searched again on PET-MAD alone, about three times as hard and from another seed. In rev-vdW-DF2 its top was over 0.1 eV lower (about 14% of a typical barrier) in 24, and that much higher in 11. Only 10 of the lower ones were converged saddles that lead to the products, and those were at most 0.5 eV lower.", "As a test of the program alone, VASP made r²SCAN+rVV10 single points on the same structures for 1099 steps of smaller fragments without spin. Its barriers differed from our DFT code's by a mean 0.004 eV (0.6% of their mean size), and by at most 0.03."], "outcome": "The top is a saddle that was converged on DFT's forces, with a negative curvature along its mode. DFT relaxations from its two sides gave the structures before and after it. Those could stop at 0.05 eV/Å, so either may be a shelf and no true minimum.", "top_above_the_reactants_eV": {"rev-vdW-DF2": 0.37, "r²SCAN+rVV10": 0.4, "optB88-vdW": 0.36, "RPBE": 0.31, "range": "0.09 eV, 25% of their mean size (0.04 eV without RPBE)"}, "top_above_the_free_molecule_eV": {"rev-vdW-DF2": -5.19, "r²SCAN+rVV10": -5.39, "optB88-vdW": -5.16, "RPBE": -3.22, "range": "2.17 eV, 46% of their mean size (0.23 eV without RPBE)", "signs": "agree"}, "reaction_energy_eV": {"rev-vdW-DF2": -0.68, "r²SCAN+rVV10": -0.71, "optB88-vdW": -0.68, "RPBE": -0.62, "range": "0.09 eV, 13% of their mean size (0.03 eV without RPBE)", "signs": "agree"}, "rates": {"about": "By transition-state theory, at kT/h over the highest in free energy of the top and the two sides, with no tunnelling, diffusion or count of equivalent paths. Where two fragments meet, a constant is per site, and is to be multiplied by both coverages. The adsorbate's atoms vibrate harmonically on a rigid slab, with imaginary modes and those under 50 cm⁻¹ raised to that, which understates the entropy of what is loosely bound.", "°C": [200, 300, 400], "forward": {"rev-vdW-DF2_zero_point_change_to_the_top_eV": 0.0, "rev-vdW-DF2_prefactor_over_the_top_at_300_°C_per_s": "3.8e+12", "log10_rate_constant_per_s": {"rev-vdW-DF2": [8.6, 9.3, 9.8], "r²SCAN+rVV10": [8.3, 9.1, 9.6], "optB88-vdW": [8.8, 9.5, 9.9], "RPBE": [9.3, 9.9, 10.3], "range": [1.0, 0.8, 0.7], "range_without_RPBE": [0.5, 0.4, 0.3]}}, "backward": {"rev-vdW-DF2_zero_point_change_to_the_top_eV": 0.0, "rev-vdW-DF2_prefactor_over_the_top_at_300_°C_per_s": "2.3e+12", "log10_rate_constant_per_s": {"rev-vdW-DF2": [1.1, 3.1, 4.5], "r²SCAN+rVV10": [0.5, 2.6, 4.0], "optB88-vdW": [1.3, 3.2, 4.6], "RPBE": [2.4, 4.1, 5.4], "range": [1.9, 1.5, 1.4], "range_without_RPBE": [0.8, 0.6, 0.6]}}, "from_the_gas": {"about": "Of an ideal gas that is trapped at every collision, and then either leaves or takes this step, on 15 sites a nm².", "collisions_per_site_and_s_at_10_Pa": [3900.0, 3500.0, 3300.0], "log10_chance_per_collision": {"rev-vdW-DF2": [0.0, 0.0, 0.0], "r²SCAN+rVV10": [0.0, 0.0, 0.0], "optB88-vdW": [0.0, 0.0, 0.0], "RPBE": [0.0, 0.0, 0.0], "range": [0.0, 0.0, 0.0], "range_without_RPBE": [0.0, 0.0, 0.0]}}}, "in_rev-vdW-DF2": {"apart": {"MoOBr4*": "Mo to 2 Mo and 2 Si; Br to 1 Mo; Br to 1 Mo and 1 Si (×2); O to 1 Mo", "MoOBr3*": "Mo to 2 Mo and 2 Si; Br to 1 Mo (×2); Br to 1 Mo and 1 Si; O to 1 Mo", "Br*": "Br to 1 Mo"}, "along_the_path": {"before": {"eV_against_the_top_on_the_structures_mesh": -0.27, "parting_Mo1–Br2_Å": 2.72, "bonded": "Mo to 2 Mo and 2 Si; Br to 1 Mo and 1 Si (×2); Br to 1 Mo; O to 1 Mo"}, "top": {"eV_against_the_top_on_the_structures_mesh": 0.0, "parting_Mo1–Br2_Å": 3.73, "bonded": "Mo to 2 Mo and 2 Si; Br to 1 Mo (×2); Br to 1 Mo and 1 Si; O to 1 Mo"}, "after": {"eV_against_the_top_on_the_structures_mesh": -0.03, "parting_Mo1–Br2_Å": 4.28, "bonded": "Mo to 2 Mo and 2 Si; Br to 1 Mo (×3); O to 1 Mo"}}, "at_the_top": {"bonds_to_the_slab_Å": {"Mo1–Si(s)": [2.5, 2.63], "Mo1–Mo(s)": [2.92, 3.21], "Br2–Mo(s)": [2.59], "Br3–Mo(s)": [2.76], "Br3–Si(s)": [2.89], "Br4–Mo(s)": [2.62], "O6–Mo(s)": [2.04]}, "own_bonds_Å": {"Mo1–Br3": 2.64, "Mo1–Br4": 2.6, "Mo1–Br5": 2.51, "Mo1–O6": 1.82}, "bader_charge_e": -1.3, "bader_charges_e": {"Mo1": 1.31, "Br2": -0.47, "Br3": -0.39, "Br4": -0.44, "Br5": -0.42, "O6": -0.89}, "work_function_eV": {"clean": 4.45, "with_it": 5.53}, "d_band_centre_of_the_bonded_atoms_when_clean_eV": -0.11, "largest_move_of_a_slab_atom_Å": 0.16, "wavenumbers_cm-1": "40i 40 43 50 58 59 99 114 120 142 153 157 159 185 211 259 446 672", "structure_Å": "Mo1 0.00 0.00 2.08; Br2 -1.29 3.47 2.54; Br3 0.71 -2.52 2.43; Br4 -2.54 -0.32 2.59; Br5 0.20 0.00 4.59; O6 1.52 1.00 2.01; Si(s) -0.72 1.43 -0.01; Si(s) 0.15 -1.23 -0.09; Mo(s) -2.36 -0.63 0.00; Mo(s) 1.87 0.85 0.00; Mo(s) -1.51 3.83 -0.02; Mo(s) 1.06 -3.60 -0.09"}}, "notes": ["No barrier was sought between the gas and its adsorbed state."], "run_times": ["a search for a fragment's poses with the learned potential PET-MAD (90 atoms): 828 s on 16 vCPUs (Intel Xeon).", "a search for a step's saddles with the learned potential PET-MAD (90 atoms): 706 s on 16 vCPUs (Intel Xeon).", "rev-vdW-DF2 search for a saddle and its ends in our DFT code, with the learned potential PET-MAD choosing the steps, 2 runs (90 atoms): 295 to 402 s each on 16 vCPUs (AMD EPYC).", "rev-vdW-DF2 relaxation of a slab in our DFT code (84 atoms): 23 s on 16 vCPUs (AMD EPYC).", "rev-vdW-DF2 single point on a slab in our DFT code, with a search for lower electronic states, 3 runs (84 to 90 atoms): 23 to 595 s each on 16 vCPUs (AMD EPYC, Intel Xeon).", "r²SCAN+rVV10 single point on a slab in our DFT code, with a search for lower electronic states, 2 runs (84 to 90 atoms): 89 to 206 s each on 16 vCPUs (AMD EPYC, Intel Xeon).", "optB88-vdW single point on a slab in our DFT code, with a search for lower electronic states, 2 runs (84 to 90 atoms): 34 to 57 s each on 16 vCPUs (AMD EPYC).", "RPBE single point on a slab in our DFT code, with a search for lower electronic states, 2 runs (84 to 90 atoms): 37 to 90 s each on 16 vCPUs (AMD EPYC, Intel Xeon).", "searches for saddles and their ends with a learned potential, and not DFT (90 atoms): 19 s on one shared H100.", "rev-vdW-DF2 force constants of an adsorbate by finite differences in our DFT code (90 atoms): 431 s on 16 vCPUs (AMD EPYC)."]}